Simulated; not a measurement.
{"formula": "SmMoO4F", "space_group": "P2_1/c", "property": "elastic stiffness", "method": {"name": "r²SCAN, from the stresses under strains of about 1% with the atoms relaxed, at 0 K", "program": "our DFT code", "known_error": "In our tests of r²SCAN on semiconductors and insulators without moments, the bulk modulus was typically 6% from the measured one (167 crystals), and the shear modulus 4%, mostly too high (57)."}, "notes": ["The constants are the independent ones, in Voigt's notation, with x along a and y in the plane of a and b.", "The first three moduli are a polycrystal's, as Hill's means of Reuss's and Voigt's bounds, and they give the sound speeds and the Debye temperature. The hydrostatic bulk modulus is a single crystal's, in the limit of zero pressure. The minimum conductivity is Cahill's estimate of what vibrations alone would carry in the same solid fully disordered, at high temperature, and isn't the crystal's.", "An elastically stable crystal can still have unstable vibrations.", "With 4f held in the core, any softening from those electrons' order or their response to a strain is left out. In our tests on 19 such crystals of trivalent lanthanides, eight of them elements, the bulk modulus was typically 4% from the measured one.", "The remaining notes are on the crystal's structure and ground state.", "Sm is calculated as trivalent, with its 4f electrons held in the core, so their moment and levels are left out. Its PAW file is pslibrary's, regenerated with an added f projector that was set by agreement with VASP.", "Sm's empty 4f level may really lie below the conduction band, and narrow the gap.", "The gap in r²SCAN is usually too narrow, unless a real 4f level lies inside it."], "structure": {"cell": {"a": 5.283, "b": 12.489, "c": 6.785, "beta": 112.85}, "sites": [["Sm", "4e", 0.1384, 0.0529, 0.2994], ["Mo", "4e", 0.4219, 0.1425, 0.8699], ["O", "4e", 0.1955, 0.0666, 0.9597], ["O", "4e", 0.2686, 0.653, 0.4127], ["O", "4e", 0.3081, 0.227, 0.2923], ["O", "4e", 0.4918, 0.0693, 0.6666], ["F", "4e", 0.0487, 0.5988, 0.9622]], "relaxed_in": "r²SCAN", "starting_structure": "a calculated one from the Materials Project"}, "values": {"bulk_modulus_GPa": 85.1, "shear_modulus_GPa": 35.6, "young_modulus_GPa": 93.6, "poisson_ratio": 0.32, "elastically_stable": true, "elastic_constants_GPa": {"C11": 130, "C12": 66.3, "C13": 60.4, "C22": 134, "C23": 51.9, "C33": 147, "C44": 29.8, "C55": 40.1, "C66": 34.6, "C15": -3.9, "C25": 4.0, "C35": -13.4, "C46": 4.5}, "density_g_per_cm3": 5.3, "hydrostatic_bulk_modulus_GPa": 84.9, "bulk_modulus_bounds_GPa": [84.9, 85.4], "shear_modulus_bounds_GPa": [34.7, 36.4], "universal_anisotropy_index": 0.25, "bulk_over_shear_modulus": 2.39, "young_moduli_along_x_y_z_GPa": [87.9, 95.0, 110], "linear_compressibilities_along_x_y_z_per_TPa": [3.86, 3.98, 3.94], "longitudinal_sound_speed_km_per_s": 5.0, "transverse_sound_speed_km_per_s": 2.59, "mean_sound_speed_km_per_s": 2.9, "debye_temperature_K": 352, "minimum_lattice_thermal_conductivity_W_per_m_K": 0.94}, "ground_state": {"method": "r²SCAN", "program": "our DFT code", "energy_above_hull_meV_per_atom": 1, "magnetic_order_without_4f_moments": "none"}, "run_times": {"this_property": ["Our DFT code, r²SCAN relaxation in a fixed cell for the elastic constants, 9 runs (28 atoms, 48 k-points): from 18 s (4 steps) to 41 s (6 steps) on 16 vCPUs (AMD EPYC), summing to 4.7 min."]}}